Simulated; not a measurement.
{"formula": "YMg", "space_group": "Pm-3m", "property": "the elastic constants, and the bulk, shear and Young's moduli", "method": {"name": "small strains, starting from the crystal as relaxed in r²SCAN+rVV10", "program": "our DFT code", "run_in": "r²SCAN+rVV10", "as_run": ["Our DFT code strained the relaxed crystal, in r²SCAN+rVV10."], "in_general": "The cell is strained slightly along each independent direction, its atoms are relaxed, and the elastic constants are read from the stresses, in the ground state's own method and magnetic order. The moduli are Hill's means for a dense polycrystal at 0 K. They say how a perfect crystal gives at first, and nothing of when it yields or breaks. Our DFT code, VASP or ABINIT gives the forces and stresses, and our own scripts fit the constants to them. Outside our DFT code they also relax the atoms, and they correct VASP's stress for its cutoff."}, "notes": ["Our DFT code strained the relaxed crystal, in r²SCAN+rVV10."], "caution": "Some of these results are doubtful; see the notes after them.", "values": {"bulk_modulus_in_GPa": 45, "shear_modulus_in_GPa": 26, "Young's_modulus_in_GPa": 65}, "structure": {"cell": {"a": 3.804}, "sites": [["Y", "1a", 0, 0, 0], ["Mg", "1b", 0.5, 0.5, 0.5]], "relaxed_in": "r²SCAN+rVV10", "starting_structure": "a measured one from the Crystallography Open Database"}, "notes_on_the_results": {"notes": ["Elastic constants in GPa (atoms relaxed under strains of about 2%): C₁₁ = 59.9, C₁₂ = 37.3, C₄₄ = 44.5.", "A polycrystal, by Hill's mean: bulk modulus 44.8 GPa, shear modulus 25.8 GPa, Young's modulus 65.0 GPa, Poisson's ratio 0.26. The crystal is so anisotropic that the mean is only a rough guide, since Reuss's and Voigt's bounds put the shear modulus between 20.4 and 31.2 GPa."]}, "run_times": {"this_calculation": ["Our DFT code, r²SCAN+rVV10 relaxation in a fixed cell for the elastic constants, 2 runs (2 atoms, 22×22×22 k-mesh, 1 step): 9 to 21 s each on 16 vCPUs (AMD EPYC)."]}}